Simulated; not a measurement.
{"formula": "SrCaSe2", "space_group": "P4/nmm", "property": "point defect", "of": {"defect": "Tm on Ca's site"}, "method": {"name": "r²SCAN+rVV10 supercell at one k-point, searched from several starting structures in PBEsol, corrected for its size, and set against HSE06's band edges, with the 4f electrons of Tm held in the core, as many as Tm³⁺ has", "program": "VASP 6.6.1, with our DFT code for the band edges and the permittivity, and pydefect 0.10.1 for the correction", "known_error": "This sort of defect wasn't checked systematically, but donors' levels deeper than 0.1 eV were 0.4 eV from measured ones on average, and anion vacancies' 0.6 eV; any level at which the 4f shell of Tm gains or loses an electron is missing, and so is any charge that needs one; formation energies were 0.5 eV off for Schottky and Frenkel pairs, nearly all in halides, and a like calculation of neutral oxygen vacancies was 0.8 eV off."}, "notes": ["Charges from +1 to −1 were calculated, in a supercell of 48 atoms whose images lie 9.6 Å apart. There, at one mean-value k-point, away from Γ, VASP relaxed ten defect structures with PBEsol, and then, with r²SCAN+rVV10, the best at each charge that the defect held. A relaxation stops, often at its first step in the second functional, once it is predicted to gain under 4 meV more in the first or 8 meV in the second, and that gain is counted. One that runs out of steps may have up to 50 meV left. The size correction (after Kumagai and Oba) uses a static permittivity of 10.7 to 11.3 by axis.", "The remaining notes are on the crystal's structure and ground state.", "The gap in r²SCAN+rVV10 is typically 20 to 30% too narrow, by our tests."], "caution": "Some of these results are doubtful; see the notes after them.", "values": {"host_band_gap_eV": 2.99, "stable_charges": [1, 0], "further_charges_may_be_stable": true, "transition_levels": [{"charges": "+1/0", "above_valence_band_eV": 2.95, "below_conduction_band_eV": 0.04, "kind": "shallow donor"}], "formation_energy_with_fermi_level_at_valence_band_top_eV": {"+1": -2.49, "0": 0.46}, "formation_energy_with_fermi_level_in_mid_gap_eV": -1.0, "growth_for_these_energies": {"favours_the_defect": "most", "chemical_potentials_from_elements_at_0_K_eV": {"Tm": 0.0, "Ca": -0.74}, "in_equilibrium_with": ["the phases into which the crystal would decompose, in its place", "solid CaSe from the Materials Project", "solid CaTm₂Se₃ from OQMD"]}}, "structure": {"origin_choice": 2, "cell": {"a": 4.31, "c": 12.135}, "sites": [["Sr", "2c", 0.25, 0.25, 0.1284], ["Ca", "2c", 0.25, 0.25, 0.6216], ["Se", "2c", 0.25, 0.25, 0.3809], ["Se", "2c", 0.25, 0.25, 0.8688]], "relaxed_in": "r²SCAN+rVV10", "starting_structure": "a calculated one from the Open Quantum Materials Database"}, "ground_state": {"method": "r²SCAN+rVV10", "program": "our DFT code", "energy_above_hull_meV_per_atom": 20, "magnetic_order": "none"}, "notes_on_the_results": {"notes": ["Aligned by the mean electrostatic potential, HSE06's valence-band top lies 0.30 eV below r²SCAN+rVV10's, and its conduction-band bottom 0.19 eV above r²SCAN+rVV10's, whose gap is 2.50 eV with the supercell's settings. Unless it is said below, a deep level stays put while those edges move, so its depth changes by that edge's shift.", "The level (+1/0) is shallow: no deeper state of its electron was found by a search that began in PBEsol, and a hydrogen-like model with a calculated band mass of 0.39 free-electron masses binds it by roughly 0.043 eV.", "At a charge of +1, it has 6 Se at 2.82 to 2.92 Å, where Ca had 6 Se at 2.92 to 3.05 Å.", "The competing phases have Tm only as trivalent, so a real phase with another valence could raise the defect's least cost. These energies put the crystal 20 meV per atom above its competing phases of other formulas, which is within the functional's error, so it is taken as level with them, which narrows the chemical potentials' range or fixes them.", "The 4f electrons of Tm are held in the core, so any band edge, level or trapping that they would bring is left out. At a charge of −1 the extra electrons spread widely from each of the search's usual starting structures that settled in PBEsol, whose conduction band lies too low. So four distorted starting structures were relaxed again at a k-point where that band lies 0.38 eV higher. None gave a settled structure with those electrons localised in the gap. A DX centre isn't ruled out.", "With the Fermi level at the valence-band top, the formation energy is 4.28 eV at a charge of −1. By these runs that charge is never stable, and in a larger cell the defect may not keep it.", "With the Fermi level less than 2.49 eV above the valence-band top its energy is below zero, so it would form until it had pushed the Fermi level back.", "Only the nearest neighbours are listed, so longer bonds may be left out. HSE06 often makes so wide a gap too narrow, by a few tenths of an eV or, in the widest, by over 2 eV, so levels may lie further from one edge or both than is given, and one just inside the true gap may be missed. The edges' error also passes into the formation energies of charged states, and of those with a shallow or localised carrier.", "The remaining notes are on the crystal's structure and ground state.", "Another structure of this formula, one from Alexandria in space group R-3m, lies 10 meV per atom below the crystal."]}, "run_times": {"this_property": ["Our DFT code, r²SCAN single point, 2 runs (8 atoms): 6 s (50 k-points) and 8 s (243 k-points) on 4 vCPUs (AMD EPYC).", "Our DFT code, r²SCAN single point with band energies, 4 runs (8 atoms): from 6 s (50 k-points, bands at 5 k-points) to 13 s (50 k-points, bands at 40 k-points) on 4 vCPUs (AMD EPYC), summing to 35 s.", "Our DFT code, HSE06 single point with band energies (8 atoms, 50 k-points, bands at 2 k-points): 43 s on 16 vCPUs (AMD EPYC).", "Our DFT code, r²SCAN DFPT Γ-point phonons, permittivity and Born charges with their ground state (8 atoms, 100 k-points, further k-points of its own for the field's response): 31 s on 16 vCPUs (AMD EPYC).", "pydefect, finite-size charge corrections, 10 runs: 2 to 3 s each on 4 vCPUs, summing to 23 s.", "Its runs, timed or not, include those on the perfect crystal, and any on an element, but not those behind its hull of competing phases."]}}